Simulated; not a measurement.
{"formula": "CsPa2F11", "space_group": "Ibam", "property": "Bader charges", "method": {"name": "r²SCAN, with Bader's analysis of the density", "program": "our DFT code", "known_error": "In our tests on over 100 crystals, our DFT code's and VASP's mean charges of an element differed by 0.01 e in the median, and by about 0.3 e at most, in perchlorates, where our DFT code's match a calculation with all the electrons."}, "notes": ["Sites are numbered by element in the order of the structure's list, and are given only where an element's atoms differ by 0.05 e or more.", "A Bader charge is not an oxidation state: in a salt it's usually smaller, and in an alloy it also counts how the atoms share the space.", "Our own script averages the atoms' charges, and gives any maximum of the density on a bond between two like atoms of a non-metal or metalloid to those atoms.", "The values leave out spin–orbit coupling.", "The remaining notes are on the crystal's structure and ground state.", "Few compounds of Pa have been made, so a missing competing phase is likelier than usual.", "Where empty 5f levels set the gap, that in r²SCAN can be far narrower than a hybrid functional's, and we haven't tested it against measurement.", "With spin–orbit coupling a gap in r²SCAN is usually too narrow, so it needn't be nearer the real one than the gap without."], "values": {"mean_charges_e": {"Cs": 0.97, "Pa": 3.3, "F": -0.69}, "charges_of_unlike_sites_e": {"F1": -0.73, "F2": -0.73, "F3": -0.67, "F4": -0.67}, "mean_basin_volumes_Å3": {"Cs": 36.1, "Pa": 15.4, "F": 16.8}}, "structure": {"cell": {"a": 8.563, "b": 10.878, "c": 14.143}, "sites": [["Cs", "4a", 0, 0, 0.25], ["Pa", "8j", 0.1398, 0.3191, 0], ["F", "4d", 0.5, 0, 0], ["F", "8j", 0.1346, 0.7163, 0], ["F", "16k", 0.0934, 0.1988, 0.1103], ["F", "16k", 0.2485, 0.4209, 0.105]], "relaxed_in": "r²SCAN", "starting_structure": "a calculated one from the Alexandria database"}, "ground_state": {"method": "r²SCAN", "program": "our DFT code", "energy_above_hull_meV_per_atom": 24, "magnetic_order": "none"}, "notes_on_the_results": {"notes": ["The basins leave out 24% of the cell, where the density is under 0.001 electrons per bohr³."]}, "run_times": {"this_property": ["Our DFT code, r²SCAN single point with Bader charges (28 atoms, 72 k-points): 44 s on 16 vCPUs (Intel Xeon)."]}}